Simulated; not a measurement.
{"formula": "FrSb(PO4)2", "space_group": "P-3", "property": "spin–orbit splittings at the band edges", "method": {"name": "r²SCAN with spin–orbit coupling", "program": "dft", "known_error": "In our tests on 11 semiconductors with no atom heavier than tellurium, r²SCAN's split-off energies were typically 5% under the measured ones (in Carrier and Wei, arXiv:cond-mat/0403409), while its gaps are usually too narrow, and its spin splittings have had only one test against measurement (Sakano et al., arXiv:1205.3005)."}, "notes": ["The bands, and so the gap, were made self-consistent with spin–orbit coupling, with no atom moved.", "The crystal has an inversion, which with time reversal keeps every level twofold, so no band's spins are split.", "The remaining notes are on the crystal's structure and ground state.", "Nearly all the compounds of Fr from which the hull is built are copies of like elements' compounds, so a missing competing phase is likelier than usual.", "The gap in r²SCAN is typically 20 to 30% too narrow, by our tests."], "structure": {"cell": {"a": 4.861, "c": 9.475}, "sites": [["Fr", "1a", 0, 0, 0], ["Sb", "1b", 0, 0, 0.5], ["P", "2d", "1/3", "2/3", 0.3168], ["O", "2d", "1/3", "2/3", 0.1607], ["O", "6g", 0.0563, 0.35, 0.3775]], "relaxed_in": "r²SCAN", "starting_structure": "a guess, made by putting other elements into another crystal's structure, with its cell estimated from like compounds, by learned potentials and a fit to DFT's volumes"}, "values": {"r²SCAN_gap_without_the_coupling_eV": 4.07, "r²SCAN_gap_with_the_coupling_eV": 4.02, "valence_top_at": "A", "conduction_bottom_at": "Γ", "valence_spin_splitting_meV": 0, "valence_spin_splitting_coefficient_α_eV_Å": 0, "conduction_spin_splitting_meV": 0, "conduction_spin_splitting_coefficient_α_eV_Å": 0}, "ground_state": {"method": "r²SCAN", "program": "dft", "energy_above_hull_meV_per_atom": 0, "magnetic_order": "none"}, "notes_on_the_results": {"notes": ["Without the coupling, neither edge is a threefold level that lies clear of the other bands, so no split-off energy is given."]}, "run_times": {"this_property": ["r²SCAN+SOC single point with band energies (12 atoms, 75 k-points, with a search for the band edges over many further k-points): 2.1 min on 16 vCPUs (Intel Xeon)."]}}